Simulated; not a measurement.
{"formula": "Li4GeSiO6", "space_group": "C2", "property": "Bader charges", "method": {"name": "r²SCAN, with Bader's analysis of the density", "program": "our DFT code", "known_error": "In our tests on over 100 crystals, our DFT code's and VASP's mean charges of an element differed by 0.01 e in the median, and by about 0.3 e at most, in perchlorates, where our DFT code's match a calculation with all the electrons."}, "notes": ["A Bader charge is not an oxidation state: in a salt it's usually smaller, and in an alloy it also counts how the atoms share the space.", "Our own script averages the atoms' charges, and gives any maximum of the density on a bond between two like atoms of a non-metal or metalloid to those atoms.", "The remaining notes are on the crystal's structure and ground state.", "The gap in r²SCAN is typically 20 to 30% too narrow, by our tests."], "structure": {"cell": {"a": 4.838, "b": 8.37, "c": 4.983, "beta": 109.18}, "sites": [["Li", "2a", 0, 0, 0], ["Li", "2a", 0, 0.3201, 0], ["Li", "2a", 0, 0.6677, 0], ["Li", "2b", 0, 0.1609, 0.5], ["Ge", "2b", 0, 0.4939, 0.5], ["Si", "2b", 0, 0.8287, 0.5], ["O", "4c", 0.2089, 0.668, 0.7189], ["O", "4c", 0.2338, 0.8395, 0.2844], ["O", "4c", 0.2451, 0.9754, 0.7176]], "relaxed_in": "r²SCAN", "starting_structure": "a calculated one from the Open Quantum Materials Database"}, "values": {"mean_charges_e": {"Li": 0.9, "Ge": 2.51, "Si": 3.31, "O": -1.57}, "mean_basin_volumes_Å3": {"Li": 2.8, "Ge": 6.0, "Si": 2.6, "O": 12.6}}, "ground_state": {"method": "r²SCAN", "program": "our DFT code", "energy_above_hull_meV_per_atom": 43, "magnetic_order": "none"}, "run_times": {"this_property": ["Our DFT code, r²SCAN single point with Bader charges (12 atoms, 448 k-points): 43 s on 4 vCPUs (Intel Xeon)."]}}